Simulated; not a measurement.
{"formula": "Fr2ScInF6", "space_group": "Fm-3m", "property": "spin–orbit splittings at the band edges", "method": {"name": "r²SCAN with spin–orbit coupling", "program": "dft", "known_error": "In our tests on 11 semiconductors with no atom heavier than tellurium, r²SCAN's split-off energies were typically 5% under the measured ones (in Carrier and Wei, arXiv:cond-mat/0403409), while its gaps are usually too narrow, and its spin splittings have had only one test against measurement (Sakano et al., arXiv:1205.3005)."}, "notes": ["The bands, and so the gap, were made self-consistent with spin–orbit coupling, with no atom moved.", "The crystal has an inversion, which with time reversal keeps every level twofold, so no band's spins are split.", "Coordinates of k are in the reciprocal axes of the conventional cell.", "The remaining notes are on the crystal's structure and ground state.", "Nearly all the compounds of Fr from which the hull is built are copies of like elements' compounds, so a missing competing phase is likelier than usual.", "The gap of a halide in r²SCAN is typically 25 to 35% too narrow, by our tests."], "structure": {"cell": {"a": 9.396}, "sites": [["Fr", "8c", 0.25, 0.25, 0.25], ["Sc", "4a", 0, 0, 0], ["In", "4b", 0.5, 0.5, 0.5], ["F", "24e", 0.2155, 0, 0]], "relaxed_in": "r²SCAN", "starting_structure": "a guess, made by putting other elements into another crystal's structure, with its cell estimated from like compounds, by learned potentials and a fit to DFT's volumes"}, "values": {"r²SCAN_gap_without_the_coupling_eV": 4.38, "r²SCAN_gap_with_the_coupling_eV": 4.35, "valence_top_at": "L", "conduction_bottom_at": "near k = (0.51, 0, 0)", "valence_spin_splitting_meV": 0, "valence_spin_splitting_coefficient_α_eV_Å": 0, "conduction_spin_splitting_meV": 0, "conduction_spin_splitting_coefficient_α_eV_Å": 0}, "ground_state": {"method": "r²SCAN", "program": "dft", "energy_above_hull_meV_per_atom": 26, "magnetic_order": "none"}, "notes_on_the_results": {"notes": ["Without the coupling, neither edge is a threefold level that lies clear of the other bands, so no split-off energy is given."]}, "run_times": {"this_property": ["r²SCAN+SOC single point with band energies (10 atoms, 4×4×4 k-mesh, with a search for the band edges over many further k-points): 43 s on 16 vCPUs (Intel Xeon)."]}}